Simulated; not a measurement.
{"series": "β-hydride elimination, as the cover of the other sites changes (reaction: C₂H₅* → H* + C₂H₄(g); crystal: Ge; face: (001)-2×1; other atom's group: H; at the two atoms of one dimer (Ge–C₂H₅ and Ge–H))", "what_changes": "the cover of the other sites", "about": "These values are gathered from the members' own records, and the series may have further members that aren't given here. A pair of members is compared in the methods that have both. The methods disagree on it if two put it in opposite orders, each by more than any stated margin, and it's otherwise too close to tell if one is within that margin. Signs are counted likewise. A percentage is null where the mean size is within the margin. Agreement between methods doesn't show that they're right.", "quantities": [{"quantity": "the reaction energy, in eV", "methods_and_checks": ["Plane-wave PAW DFT on slabs in the DFT code, with no zero-point terms. A learned potential proposed the structures, r²SCAN+rVV10 converged them, and any other method is a single point on those. Too few measurements were found to check this sort of step. Against 2 barriers to ethylene's leaving from ethyl groups on Si(001), with and without Ge, with zero-point terms added and the lowest of our mechanisms for each, r²SCAN+rVV10 was off by 0.06 eV on average (3% of their mean size), and too high in 1. On the same structures the error was 0.17 eV (9%) in HSE06-D3(BJ), 0.16 eV (8%) in rev-vdW-DF2, 0.59 eV (31%) in RPBE. Both references rest on desorption peaks with an assumed prefactor, and are uncertain by about 15%. RPBE has no dispersion term, so can put a state that dispersion binds, as it does a large adsorbed molecule, far too high. The methods' agreement is therefore also counted without it."], "members": [{"member": "H", "note": "Its own record lists a doubt.", "r²SCAN+rVV10": 1.59, "HSE06-D3(BJ)": 1.69, "rev-vdW-DF2": 1.44, "RPBE": 0.98, "ωB97M-V": 1.54}, {"member": "none", "r²SCAN+rVV10": 1.63, "HSE06-D3(BJ)": 1.73, "rev-vdW-DF2": 1.49, "RPBE": 1.06}], "agreement": {"margin": 0.03, "all methods but RPBE": {"on_each_member's_sign": {"agree": 2, "disagree": 0}, "on_each_pair's_order": {"agree": 1, "disagree": 0}}, "all methods": {"on_each_member's_sign": {"agree": 2, "disagree": 0}, "on_each_pair's_order": {"agree": 1, "disagree": 0}}, "HSE06-D3(BJ) against r²SCAN+rVV10": {"on_each_member's_sign": {"agree": 2, "disagree": 0}, "on_each_pair's_order": {"agree": 1, "disagree": 0}, "mean_difference": 0.1, "mean_absolute_difference_as_percent_of_the_mean_size": 6.2, "mean_absolute_difference_in_changes_between_members_as_percent_of_their_mean_size": 0.0}, "rev-vdW-DF2 against r²SCAN+rVV10": {"on_each_member's_sign": {"agree": 2, "disagree": 0}, "on_each_pair's_order": {"agree": 1, "disagree": 0}, "mean_difference": -0.145, "mean_absolute_difference_as_percent_of_the_mean_size": 9.0, "mean_absolute_difference_in_changes_between_members_as_percent_of_their_mean_size": 25.0}, "RPBE against r²SCAN+rVV10": {"on_each_member's_sign": {"agree": 2, "disagree": 0}, "on_each_pair's_order": {"agree": 1, "disagree": 0}, "mean_difference": -0.59, "mean_absolute_difference_as_percent_of_the_mean_size": 36.6, "mean_absolute_difference_in_changes_between_members_as_percent_of_their_mean_size": 100.0}}}]}